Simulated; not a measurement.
{"material": "amorphous Ga₀.₆Hf₀.₄O₁.₇ on 4H-SiC", "family": "amorphous insulators on GaN and silicon carbide", "design": {"channel": "4H-SiC", "host": "Ga", "guest": "Hf", "share": 0.4, "nitrogen": 0}, "what": "one periodic stack of amorphous Ga₀.₆Hf₀.₄O₁.₇ and 4H-SiC(0001), with two interfaces", "formula": "Ga24Hf16C120H24O80Si120", "method": "Quenched from the melt with the learned potential PET-MAD, and partly relaxed in r²SCAN with the channel's inner planes held. The barriers use this stack's line-up, HSE06 edges for the channel, and dielectric-dependent PBE0 edges for the vibrating glass. The channel is two mirrored halves, whose backs are capped with hydrogen and face each other across a gap.", "check_against_measurements": {"summary": "Barriers for holes were compared with 18 photoemission values from three groups, mostly of simple oxides on GaN. A change of insulator within one group's values was 0.63 eV off, against 1.03 eV for predicting no change, but among the metal oxides alone it was hardly better than predicting no change. Barriers for electrons failed the same check (1.6 eV off, no better than no change), and oxynitrides, the interface's own dipole and the other properties are unchecked.", "properties": {"barrier for holes": {"bar": "missed, with an error in a change of 0.63 eV, where 0.5 was allowed and predicting no change gives 1.03", "least_change_taken_as_resolved": "0.65 eV"}}, "failed": {"barrier for electrons": "an error in a change of 1.63 eV, against a bar of 0.50 and 1.60 for predicting no change"}}, "known_limit": "Against 12 measured cases on GaN and SiC, ten of this method's conduction edges were within about 0.8 eV, as often high as low. MgO's was about 3 eV too low, and that of an oxide of Al and Ti 1.5 eV too high. So a change in the barrier for electrons between insulators was no better than predicting none.", "caveats": ["By our own rule, a cell is partly crystallised if its cations' strongest Bragg peak is over half a perfect crystal's. Glassy ones have 0.15 to 0.4 of it, and some lie between.", "The hybrid's gaps of these glasses can miss those of real films by about 2 eV either way. Silica's is 9.9 eV against a measured 8.9 (Afanas'ev and Stesmans, 2000), and MgO's barriers on GaN are 2.3 eV for holes and 0.1 for electrons, against a measured 1.2 and 2.8 (Supardan and colleagues, 2019)."], "quench_ps": 13.8, "partly_crystallised": false, "strongest_bragg_peak_of_the_cations": 0.364, "barriers_ev": {"electrons": -0.306, "holes": 2.497}, "r2scan_gap_at_one_k_point_ev": 2.395, "largest_force_left_ev_angstrom": 0.129, "structure_from_learned_potential": {"lattice_angstrom": [[9.228, 5.328, 0.0], [-9.228, 5.328, 0.0], [0.0, 0.0, 44.331]], "sites_fractional": [["Si", 0.9949, 0.4967, 0.6178], ["Si", 0.1676, 0.8319, 0.6193], ["Si", 0.9979, 0.9952, 0.62], ["Si", 0.1641, 0.3331, 0.6192], ["Si", 0.3311, 0.6643, 0.6186], ["Si", 0.3274, 0.1635, 0.6193], ["Si", 0.4963, 0.5008, 0.618], ["Si", 0.6658, 0.8325, 0.6182], ["Si", 0.4983, 0.9997, 0.6188], ["Si", 0.6616, 0.3343, 0.6177], ["Si", 0.8313, 0.6642, 0.6176], ["Si", 0.8297, 0.1655, 0.6188], ["C", 0.1647, 0.6638, 0.6046], ["C", 0.3329, 0.0001, 0.6045], ["C", 0.1623, 0.1647, 0.6052], ["C", 0.3305, 0.4992, 0.6041], ["C", 0.4987, 0.8325, 0.6045], ["C", 0.4949, 0.3326, 0.6047], ["C", 0.6646, 0.6664, 0.6039], ["C", 0.8323, 0.9996, 0.6051], ["C", 0.6641, 0.167, 0.6046], ["C", 0.8295, 0.4981, 0.6034], ["C", 0.0, 0.8313, 0.6045], ["C", 0.9969, 0.3304, 0.6044], ["Si", 0.1664, 0.6663, 0.5618], ["Si", 0.3333, 0.0001, 0.5618], ["Si", 0.1656, 0.166, 0.5621], ["Si", 0.3327, 0.4999, 0.5615], ["Si", 0.4996, 0.8331, 0.5616], ["Si", 0.4989, 0.3331, 0.5617], ["Si", 0.6662, 0.6668, 0.5613], ["Si", 0.8334, 0.0001, 0.5619], ["Si", 0.6661, 0.1667, 0.5616], ["Si", 0.8327, 0.4998, 0.5612], ["Si", 0.0004, 0.8332, 0.5618], ["Si", 0.9995, 0.3325, 0.5617], ["C", 0.1667, 0.5, 0.5473], ["C", 0.3333, 0.8333, 0.5473], ["C", 0.1667, 1.0, 0.5473], ["C", 0.3333, 0.3333, 0.5473], ["C", 0.5, 0.6667, 0.5473], ["C", 0.5, 0.1667, 0.5473], ["C", 0.6667, 0.5, 0.5473], ["C", 0.8333, 0.8333, 0.5473], ["C", 0.6667, 1.0, 0.5473], ["C", 0.8333, 0.3333, 0.5473], ["C", 0.0, 0.6667, 0.5473], ["C", 0.0, 0.1667, 0.5473], ["Si", 0.1667, 0.5, 0.5046], ["Si", 0.3333, 0.8333, 0.5046], ["Si", 0.1667, 1.0, 0.5046], ["Si", 0.3333, 0.3333, 0.5046], ["Si", 0.5, 0.6667, 0.5046], ["Si", 0.5, 0.1667, 0.5046], ["Si", 0.6667, 0.5, 0.5046], ["Si", 0.8333, 0.8333, 0.5046], ["Si", 0.6667, 1.0, 0.5046], ["Si", 0.8333, 0.3333, 0.5046], ["Si", 0.0, 0.6667, 0.5046], ["Si", 0.0, 0.1667, 0.5046], ["C", 0.1667, 0.6667, 0.4904], ["C", 0.3333, 0.0, 0.4904], ["C", 0.1667, 0.1667, 0.4904], ["C", 0.3333, 0.5, 0.4904], ["C", 0.5, 0.8333, 0.4904], ["C", 0.5, 0.3333, 0.4904], ["C", 0.6667, 0.6667, 0.4904], ["C", 0.8333, 0.0, 0.4904], ["C", 0.6667, 0.1667, 0.4904], ["C", 0.8333, 0.5, 0.4904], ["C", 0.0, 0.8333, 0.4904], ["C", 0.0, 0.3333, 0.4904], ["Si", 0.1667, 0.6667, 0.4478], ["Si", 0.3333, 0.0, 0.4478], ["Si", 0.1667, 0.1667, 0.4478], ["Si", 0.3333, 0.5, 0.4478], ["Si", 0.5, 0.8333, 0.4478], ["Si", 0.5, 0.3333, 0.4478], ["Si", 0.6667, 0.6667, 0.4478], ["Si", 0.8333, 0.0, 0.4478], ["Si", 0.6667, 0.1667, 0.4478], ["Si", 0.8333, 0.5, 0.4478], ["Si", 0.0, 0.8333, 0.4478], ["Si", 0.0, 0.3333, 0.4478], ["C", 1.0, 0.5, 0.4337], ["C", 0.1667, 0.8333, 0.4337], ["C", 0.0, 0.0, 0.4337], ["C", 0.1667, 0.3333, 0.4337], ["C", 0.3333, 0.6667, 0.4337], ["C", 0.3333, 0.1667, 0.4337], ["C", 0.5, 0.5, 0.4337], ["C", 0.6667, 0.8333, 0.4337], ["C", 0.5, 1.0, 0.4337], ["C", 0.6667, 0.3333, 0.4337], ["C", 0.8333, 0.6667, 0.4337], ["C", 0.8333, 0.1667, 0.4337], ["Si", 1.0, 0.5, 0.391], ["Si", 0.1667, 0.8333, 0.391], ["Si", 0.0, 0.0, 0.391], ["Si", 0.1667, 0.3333, 0.391], ["Si", 0.3333, 0.6667, 0.391], ["Si", 0.3333, 0.1667, 0.391], ["Si", 0.5, 0.5, 0.391], ["Si", 0.6667, 0.8333, 0.391], ["Si", 0.5, 1.0, 0.391], ["Si", 0.6667, 0.3333, 0.391], ["Si", 0.8333, 0.6667, 0.391], ["Si", 0.8333, 0.1667, 0.391], ["C", 0.1667, 0.6667, 0.3768], ["C", 0.3333, 0.0, 0.3768], ["C", 0.1667, 0.1667, 0.3768], ["C", 0.3333, 0.5, 0.3768], ["C", 0.5, 0.8333, 0.3768], ["C", 0.5, 0.3333, 0.3768], ["C", 0.6667, 0.6667, 0.3768], ["C", 0.8333, 0.0, 0.3768], ["C", 0.6667, 0.1667, 0.3768], ["C", 0.8333, 0.5, 0.3768], ["C", 0.0, 0.8333, 0.3768], ["C", 0.0, 0.3333, 0.3768], ["H", 0.1667, 0.6667, 0.3526], ["H", 0.3333, 0.0, 0.3526], ["H", 0.1667, 0.1667, 0.3526], ["H", 0.3333, 0.5, 0.3526], ["H", 0.5, 0.8333, 0.3526], ["H", 0.5, 0.3333, 0.3526], ["H", 0.6667, 0.6667, 0.3526], ["H", 0.8333, 0.0, 0.3526], ["H", 0.6667, 0.1667, 0.3526], ["H", 0.8333, 0.5, 0.3526], ["H", 0.0, 0.8333, 0.3526], ["H", 0.0, 0.3333, 0.3526], ["Si", 0.0004, 0.5017, 0.0011], ["Si", 0.1626, 0.8324, 0.9998], ["Si", 0.9966, 0.9984, 0.998], ["Si", 0.1666, 0.3366, 0.9996], ["Si", 0.3314, 0.6674, 0.9998], ["Si", 0.3351, 0.1726, 0.9993], ["Si", 0.5031, 0.5016, 0.9985], ["Si", 0.666, 0.8357, 0.0007], ["Si", 0.4979, 0.9985, 0.0022], ["Si", 0.6678, 0.3327, 0.0004], ["Si", 0.8336, 0.6672, 0.9994], ["Si", 0.8358, 0.1687, 0.9997], ["C", 0.166, 0.6678, 0.0147], ["C", 0.3304, 0.0018, 0.0137], ["C", 0.1656, 0.1679, 0.0127], ["C", 0.3357, 0.5019, 0.0133], ["C", 0.4973, 0.832, 0.0148], ["C", 0.5025, 0.3358, 0.0141], ["C", 0.6673, 0.6673, 0.0135], ["C", 0.8339, 0.0021, 0.0141], ["C", 0.667, 0.1663, 0.0144], ["C", 0.8327, 0.5, 0.0141], ["C", 0.9982, 0.8337, 0.0139], ["C", 0.0012, 0.3357, 0.0144], ["Si", 0.1666, 0.6668, 0.0569], ["Si", 0.3323, 0.0004, 0.0566], ["Si", 0.1663, 0.1667, 0.056], ["Si", 0.334, 0.5004, 0.0563], ["Si", 0.4993, 0.8327, 0.0571], ["Si", 0.5005, 0.3339, 0.0566], ["Si", 0.6667, 0.6664, 0.0564], ["Si", 0.8339, 0.0006, 0.0565], ["Si", 0.667, 0.1667, 0.0569], ["Si", 0.8331, 0.5, 0.0568], ["Si", 0.9996, 0.8335, 0.0564], ["Si", 0.0004, 0.3337, 0.0568], ["C", 0.1667, 0.5, 0.0709], ["C", 0.3333, 0.8333, 0.0709], ["C", 0.1667, 1.0, 0.0709], ["C", 0.3333, 0.3333, 0.0709], ["C", 0.5, 0.6667, 0.0709], ["C", 0.5, 0.1667, 0.0709], ["C", 0.6667, 0.5, 0.0709], ["C", 0.8333, 0.8333, 0.0709], ["C", 0.6667, 1.0, 0.0709], ["C", 0.8333, 0.3333, 0.0709], ["C", 0.0, 0.6667, 0.0709], ["C", 0.0, 0.1667, 0.0709], ["Si", 0.1667, 0.5, 0.1136], ["Si", 0.3333, 0.8333, 0.1136], ["Si", 0.1667, 1.0, 0.1136], ["Si", 0.3333, 0.3333, 0.1136], ["Si", 0.5, 0.6667, 0.1136], ["Si", 0.5, 0.1667, 0.1136], ["Si", 0.6667, 0.5, 0.1136], ["Si", 0.8333, 0.8333, 0.1136], ["Si", 0.6667, 1.0, 0.1136], ["Si", 0.8333, 0.3333, 0.1136], ["Si", 0.0, 0.6667, 0.1136], ["Si", 0.0, 0.1667, 0.1136], ["C", 0.1667, 0.6667, 0.1278], ["C", 0.3333, 0.0, 0.1278], ["C", 0.1667, 0.1667, 0.1278], ["C", 0.3333, 0.5, 0.1278], ["C", 0.5, 0.8333, 0.1278], ["C", 0.5, 0.3333, 0.1278], ["C", 0.6667, 0.6667, 0.1278], ["C", 0.8333, 0.0, 0.1278], ["C", 0.6667, 0.1667, 0.1278], ["C", 0.8333, 0.5, 0.1278], ["C", 0.0, 0.8333, 0.1278], ["C", 0.0, 0.3333, 0.1278], ["Si", 0.1667, 0.6667, 0.1704], ["Si", 0.3333, 0.0, 0.1704], ["Si", 0.1667, 0.1667, 0.1704], ["Si", 0.3333, 0.5, 0.1704], ["Si", 0.5, 0.8333, 0.1704], ["Si", 0.5, 0.3333, 0.1704], ["Si", 0.6667, 0.6667, 0.1704], ["Si", 0.8333, 0.0, 0.1704], ["Si", 0.6667, 0.1667, 0.1704], ["Si", 0.8333, 0.5, 0.1704], ["Si", 0.0, 0.8333, 0.1704], ["Si", 0.0, 0.3333, 0.1704], ["C", 1.0, 0.5, 0.1845], ["C", 0.1667, 0.8333, 0.1845], ["C", 0.0, 0.0, 0.1845], ["C", 0.1667, 0.3333, 0.1845], ["C", 0.3333, 0.6667, 0.1845], ["C", 0.3333, 0.1667, 0.1845], ["C", 0.5, 0.5, 0.1845], ["C", 0.6667, 0.8333, 0.1845], ["C", 0.5, 1.0, 0.1845], ["C", 0.6667, 0.3333, 0.1845], ["C", 0.8333, 0.6667, 0.1845], ["C", 0.8333, 0.1667, 0.1845], ["Si", 1.0, 0.5, 0.2272], ["Si", 0.1667, 0.8333, 0.2272], ["Si", 0.0, 0.0, 0.2272], ["Si", 0.1667, 0.3333, 0.2272], ["Si", 0.3333, 0.6667, 0.2272], ["Si", 0.3333, 0.1667, 0.2272], ["Si", 0.5, 0.5, 0.2272], ["Si", 0.6667, 0.8333, 0.2272], ["Si", 0.5, 1.0, 0.2272], ["Si", 0.6667, 0.3333, 0.2272], ["Si", 0.8333, 0.6667, 0.2272], ["Si", 0.8333, 0.1667, 0.2272], ["C", 0.1667, 0.6667, 0.2414], ["C", 0.3333, 0.0, 0.2414], ["C", 0.1667, 0.1667, 0.2414], ["C", 0.3333, 0.5, 0.2414], ["C", 0.5, 0.8333, 0.2414], ["C", 0.5, 0.3333, 0.2414], ["C", 0.6667, 0.6667, 0.2414], ["C", 0.8333, 0.0, 0.2414], ["C", 0.6667, 0.1667, 0.2414], ["C", 0.8333, 0.5, 0.2414], ["C", 0.0, 0.8333, 0.2414], ["C", 0.0, 0.3333, 0.2414], ["H", 0.1667, 0.6667, 0.2655], ["H", 0.3333, 0.0, 0.2655], ["H", 0.1667, 0.1667, 0.2655], ["H", 0.3333, 0.5, 0.2655], ["H", 0.5, 0.8333, 0.2655], ["H", 0.5, 0.3333, 0.2655], ["H", 0.6667, 0.6667, 0.2655], ["H", 0.8333, 0.0, 0.2655], ["H", 0.6667, 0.1667, 0.2655], ["H", 0.8333, 0.5, 0.2655], ["H", 0.0, 0.8333, 0.2655], ["H", 0.0, 0.3333, 0.2655], ["O", 0.8105, 0.1631, 0.6564], ["O", 0.2816, 0.3375, 0.7662], ["O", 0.7476, 0.4539, 0.707], ["Ga", 0.1221, 0.8848, 0.7357], ["O", 0.8034, 0.9544, 0.9042], ["O", 0.6695, 0.1724, 0.9166], ["Hf", 0.951, 0.0811, 0.74], ["Ga", 0.2884, 0.3105, 0.9359], ["O", 0.4962, 0.9227, 0.7615], ["Ga", 0.5993, 0.4561, 0.6825], ["Hf", 0.5653, 0.8879, 0.8024], ["O", 0.8387, 0.6576, 0.9625], ["Ga", 0.3265, 0.8505, 0.9393], ["Ga", 0.773, 0.5773, 0.7392], ["O", 0.1712, 0.351, 0.9624], ["O", 0.3252, 0.1464, 0.793], ["O", 0.3883, 0.8883, 0.8209], ["Ga", 0.6102, 0.5295, 0.9264], ["Hf", 0.5864, 0.5732, 0.8035], ["Hf", 0.0104, 0.461, 0.86], ["O", 0.3223, 0.158, 0.6558], ["O", 0.9969, 0.8197, 0.9054], ["O", 0.8843, 0.8615, 0.8522], ["Ga", 0.6284, 0.8552, 0.9272], ["O", 0.1519, 0.676, 0.8564], ["Ga", 0.2703, 0.9565, 0.8026], ["O", 0.2506, 0.9401, 0.8667], ["O", 0.8908, 0.5212, 0.7623], ["O", 0.6711, 0.8344, 0.6563], ["O", 0.154, 0.8177, 0.9628], ["O", 0.0276, 0.9715, 0.7614], ["Hf", 0.3623, 0.8152, 0.8678], ["O", 0.582, 0.2308, 0.7585], ["Ga", 0.4866, 0.6603, 0.6843], ["O", 0.2819, 0.4613, 0.9117], ["O", 0.8195, 0.6586, 0.6543], ["O", 0.469, 0.8546, 0.9107], ["O", 0.441, 0.3306, 0.707], ["O", 0.6082, 0.9539, 0.8583], ["O", 0.2283, 0.7993, 0.7132], ["O", 0.9573, 0.4183, 0.8129], ["O", 0.502, 0.9907, 0.6563], ["O", 0.1188, 0.2131, 0.71], ["O", 0.3641, 0.0311, 0.9193], ["O", 0.5898, 0.491, 0.7602], ["Hf", 0.6801, 0.7935, 0.8676], ["Hf", 0.9048, 0.9019, 0.8019], ["Ga", 0.016, 0.461, 0.7495], ["O", 0.1495, 0.3998, 0.8566], ["O", 0.6624, 0.8351, 0.9649], ["O", 0.5008, 0.4926, 0.9612], ["Hf", 0.0351, 0.7972, 0.8592], ["O", 0.2016, 0.8406, 0.7691], ["Ga", 0.262, 0.1807, 0.6916], ["O", 0.8179, 0.9685, 0.7073], ["O", 0.488, 0.9936, 0.9652], ["O", 0.6749, 0.7945, 0.8196], ["O", 0.6579, 0.421, 0.8167], ["O", 0.9887, 0.9892, 0.962], ["O", 0.3387, 0.668, 0.6563], ["O", 0.8206, 0.6874, 0.7935], ["Ga", 0.3132, 0.7813, 0.7472], ["Ga", 0.9068, 0.2291, 0.8029], ["O", 0.9855, 0.9726, 0.6567], ["O", 0.3551, 0.1969, 0.9623], ["Hf", 0.9717, 0.6489, 0.931], ["O", 0.703, 0.112, 0.8021], ["O", 0.0875, 0.8964, 0.8186], ["O", 0.1696, 0.339, 0.6557], ["O", 0.9173, 0.2536, 0.7594], ["Ga", 0.1618, 0.3948, 0.6935], ["O", 0.6454, 0.6431, 0.7016], ["Hf", 0.3509, 0.4551, 0.867], ["O", 0.4521, 0.3597, 0.9047], ["Hf", 0.6757, 0.4214, 0.8627], ["O", 0.9743, 0.4773, 0.654], ["O", 0.4972, 0.8322, 0.7007], ["O", 0.6048, 0.5691, 0.8564], ["Hf", 0.4182, 0.2626, 0.751], ["O", 0.9979, 0.5026, 0.9634], ["O", 0.1835, 0.8323, 0.6555], ["Ga", 0.8503, 0.5213, 0.8036], ["O", 0.3355, 0.5307, 0.7116], ["O", 0.4872, 0.675, 0.779], ["O", 0.266, 0.0744, 0.7253], ["O", 0.1833, 0.6959, 0.9157], ["O", 0.6594, 0.3429, 0.6554], ["Hf", 0.6706, 0.1196, 0.7535], ["O", 0.0272, 0.1509, 0.8091], ["Ga", 0.9794, 0.9832, 0.9212], ["Hf", 0.3223, 0.1352, 0.885], ["O", 0.1622, 0.141, 0.9121], ["O", 0.5263, 0.2032, 0.8673], ["O", 0.8456, 0.1799, 0.9633], ["O", 0.71, 0.1516, 0.7091], ["O", 0.9806, 0.4396, 0.9106], ["Ga", 0.2395, 0.2512, 0.8102], ["O", 0.7864, 0.9679, 0.772], ["O", 0.4313, 0.6759, 0.8597], ["O", 0.928, 0.7598, 0.7209], ["O", 0.2731, 0.234, 0.8528], ["O", 0.8888, 0.5817, 0.8486], ["Ga", 0.3319, 0.83, 0.6771], ["O", 0.7975, 0.3072, 0.8626], ["O", 0.6124, 0.6862, 0.9085], ["O", 0.4945, 0.5092, 0.6554], ["O", 0.671, 0.3226, 0.9625], ["O", 0.3202, 0.6728, 0.9626], ["O", 0.3838, 0.4459, 0.8192], ["Ga", 0.6533, 0.1305, 0.8756], ["Hf", 0.8237, 0.3436, 0.6826], ["Ga", 0.3499, 0.5271, 0.7547], ["O", 0.7632, 0.5167, 0.9082], ["Ga", 0.1794, 0.5249, 0.9344], ["O", 0.2081, 0.5825, 0.7599], ["Hf", 0.8418, 0.8106, 0.6841], ["Ga", 0.8354, 0.3059, 0.9372], ["O", 0.0103, 0.4151, 0.7092], ["Ga", 0.5153, 0.1586, 0.9427], ["Ga", 0.6643, 0.9913, 0.6816]]}, "structure_after_r2scan": {"lattice_angstrom": [[9.228, 5.328, 0.0], [-9.228, 5.328, 0.0], [0.0, 0.0, 44.331]], "sites_fractional": [["Si", 0.9981, 0.4979, 0.6172], ["Si", 0.168, 0.832, 0.6185], ["Si", 0.9993, 0.9956, 0.6195], ["Si", 0.166, 0.3332, 0.6188], ["Si", 0.3334, 0.6645, 0.618], ["Si", 0.3303, 0.1642, 0.619], ["Si", 0.499, 0.5009, 0.618], ["Si", 0.6676, 0.8341, 0.6183], ["Si", 0.4998, 0.9997, 0.6185], ["Si", 0.6652, 0.335, 0.618], ["Si", 0.8327, 0.6648, 0.6177], ["Si", 0.8319, 0.1664, 0.6184], ["C", 0.1669, 0.6646, 0.6042], ["C", 0.3343, 0.0001, 0.6043], ["C", 0.1644, 0.1649, 0.605], ["C", 0.3328, 0.4992, 0.6041], ["C", 0.5004, 0.833, 0.6044], ["C", 0.498, 0.3331, 0.6048], ["C", 0.6663, 0.6675, 0.6041], ["C", 0.8336, 0.0001, 0.6049], ["C", 0.6654, 0.1671, 0.6046], ["C", 0.8319, 0.4992, 0.6034], ["C", 0.0006, 0.8313, 0.6043], ["C", 0.999, 0.331, 0.604], ["Si", 0.1667, 0.6662, 0.5615], ["Si", 0.3336, 0.0001, 0.5617], ["Si", 0.1659, 0.166, 0.562], ["Si", 0.3331, 0.4999, 0.5615], ["Si", 0.5001, 0.8332, 0.5616], ["Si", 0.4995, 0.3332, 0.5617], ["Si", 0.6665, 0.6671, 0.5614], ["Si", 0.8336, 0.0001, 0.5618], ["Si", 0.6661, 0.1668, 0.5616], ["Si", 0.833, 0.4999, 0.5612], ["Si", 0.0003, 0.833, 0.5617], ["Si", 0.9997, 0.3324, 0.5615], ["C", 0.1667, 0.5, 0.5473], ["C", 0.3333, 0.8333, 0.5473], ["C", 0.1667, 1.0, 0.5473], ["C", 0.3333, 0.3333, 0.5473], ["C", 0.5, 0.6667, 0.5473], ["C", 0.5, 0.1667, 0.5473], ["C", 0.6667, 0.5, 0.5473], ["C", 0.8333, 0.8333, 0.5473], ["C", 0.6667, 1.0, 0.5473], ["C", 0.8333, 0.3333, 0.5473], ["C", 0.0, 0.6667, 0.5473], ["C", 0.0, 0.1667, 0.5473], ["Si", 0.1667, 0.5, 0.5046], ["Si", 0.3333, 0.8333, 0.5046], ["Si", 0.1667, 1.0, 0.5046], ["Si", 0.3333, 0.3333, 0.5046], ["Si", 0.5, 0.6667, 0.5046], ["Si", 0.5, 0.1667, 0.5046], ["Si", 0.6667, 0.5, 0.5046], ["Si", 0.8333, 0.8333, 0.5046], ["Si", 0.6667, 1.0, 0.5046], ["Si", 0.8333, 0.3333, 0.5046], ["Si", 0.0, 0.6667, 0.5046], ["Si", 0.0, 0.1667, 0.5046], ["C", 0.1667, 0.6667, 0.4904], ["C", 0.3333, 0.0, 0.4904], ["C", 0.1667, 0.1667, 0.4904], ["C", 0.3333, 0.5, 0.4904], ["C", 0.5, 0.8333, 0.4904], ["C", 0.5, 0.3333, 0.4904], ["C", 0.6667, 0.6667, 0.4904], ["C", 0.8333, 0.0, 0.4904], ["C", 0.6667, 0.1667, 0.4904], ["C", 0.8333, 0.5, 0.4904], ["C", 0.0, 0.8333, 0.4904], ["C", 0.0, 0.3333, 0.4904], ["Si", 0.1667, 0.6667, 0.4478], ["Si", 0.3333, 0.0, 0.4478], ["Si", 0.1667, 0.1667, 0.4478], ["Si", 0.3333, 0.5, 0.4478], ["Si", 0.5, 0.8333, 0.4478], ["Si", 0.5, 0.3333, 0.4478], ["Si", 0.6667, 0.6667, 0.4478], ["Si", 0.8333, 0.0, 0.4478], ["Si", 0.6667, 0.1667, 0.4478], ["Si", 0.8333, 0.5, 0.4478], ["Si", 0.0, 0.8333, 0.4478], ["Si", 0.0, 0.3333, 0.4478], ["C", 1.0, 0.5, 0.4337], ["C", 0.1667, 0.8333, 0.4337], ["C", 0.0, 0.0, 0.4337], ["C", 0.1667, 0.3333, 0.4337], ["C", 0.3333, 0.6667, 0.4337], ["C", 0.3333, 0.1667, 0.4337], ["C", 0.5, 0.5, 0.4337], ["C", 0.6667, 0.8333, 0.4337], ["C", 0.5, 1.0, 0.4337], ["C", 0.6667, 0.3333, 0.4337], ["C", 0.8333, 0.6667, 0.4337], ["C", 0.8333, 0.1667, 0.4337], ["Si", 1.0, 0.5, 0.391], ["Si", 0.1667, 0.8333, 0.391], ["Si", 0.0, 0.0, 0.391], ["Si", 0.1667, 0.3333, 0.391], ["Si", 0.3333, 0.6667, 0.391], ["Si", 0.3333, 0.1667, 0.391], ["Si", 0.5, 0.5, 0.391], ["Si", 0.6667, 0.8333, 0.391], ["Si", 0.5, 1.0, 0.391], ["Si", 0.6667, 0.3333, 0.391], ["Si", 0.8333, 0.6667, 0.391], ["Si", 0.8333, 0.1667, 0.391], ["C", 0.1667, 0.6667, 0.3768], ["C", 0.3333, 0.0, 0.3768], ["C", 0.1667, 0.1667, 0.3768], ["C", 0.3333, 0.5, 0.3768], ["C", 0.5, 0.8333, 0.3768], ["C", 0.5, 0.3333, 0.3768], ["C", 0.6667, 0.6667, 0.3768], ["C", 0.8333, 0.0, 0.3768], ["C", 0.6667, 0.1667, 0.3768], ["C", 0.8333, 0.5, 0.3768], ["C", 0.0, 0.8333, 0.3768], ["C", 0.0, 0.3333, 0.3768], ["H", 0.1667, 0.6667, 0.3526], ["H", 0.3333, 0.0, 0.3526], ["H", 0.1667, 0.1667, 0.3526], ["H", 0.3333, 0.5, 0.3526], ["H", 0.5, 0.8333, 0.3526], ["H", 0.5, 0.3333, 0.3526], ["H", 0.6667, 0.6667, 0.3526], ["H", 0.8333, 0.0, 0.3526], ["H", 0.6667, 0.1667, 0.3526], ["H", 0.8333, 0.5, 0.3526], ["H", 0.0, 0.8333, 0.3526], ["H", 0.0, 0.3333, 0.3526], ["Si", 0.9973, 0.4988, 0.0001], ["Si", 0.1662, 0.8338, 0.0], ["Si", 0.9991, 0.9997, 0.9981], ["Si", 0.1667, 0.3367, 0.9994], ["Si", 0.3337, 0.6673, 0.9996], ["Si", 0.3334, 0.1726, 0.9994], ["Si", 0.5049, 0.5002, 0.9983], ["Si", 0.6669, 0.8346, 0.0006], ["Si", 0.5005, 0.9977, 0.0025], ["Si", 0.6647, 0.3307, 0.0001], ["Si", 0.8335, 0.6672, 0.9996], ["Si", 0.836, 0.1667, 0.0005], ["C", 0.1657, 0.6658, 0.0138], ["C", 0.3328, 0.0022, 0.0134], ["C", 0.1646, 0.1681, 0.0132], ["C", 0.3367, 0.5013, 0.0127], ["C", 0.4985, 0.831, 0.015], ["C", 0.5015, 0.3348, 0.0143], ["C", 0.6676, 0.6668, 0.0135], ["C", 0.8345, 0.0002, 0.0141], ["C", 0.6678, 0.1662, 0.0144], ["C", 0.8317, 0.4991, 0.0136], ["C", 0.9999, 0.8338, 0.0135], ["C", 0.0012, 0.3357, 0.0141], ["Si", 0.1662, 0.6661, 0.0566], ["Si", 0.3327, 0.0006, 0.0565], ["Si", 0.1659, 0.1668, 0.0562], ["Si", 0.3344, 0.5003, 0.0562], ["Si", 0.4994, 0.8323, 0.0572], ["Si", 0.5003, 0.3338, 0.0566], ["Si", 0.6666, 0.6661, 0.0564], ["Si", 0.8339, 0.0001, 0.0566], ["Si", 0.667, 0.1667, 0.057], ["Si", 0.8328, 0.4998, 0.0566], ["Si", 0.9997, 0.8335, 0.0564], ["Si", 0.0005, 0.3338, 0.0568], ["C", 0.1667, 0.5, 0.0709], ["C", 0.3333, 0.8333, 0.0709], ["C", 0.1667, 1.0, 0.0709], ["C", 0.3333, 0.3333, 0.0709], ["C", 0.5, 0.6667, 0.0709], ["C", 0.5, 0.1667, 0.0709], ["C", 0.6667, 0.5, 0.0709], ["C", 0.8333, 0.8333, 0.0709], ["C", 0.6667, 1.0, 0.0709], ["C", 0.8333, 0.3333, 0.0709], ["C", 0.0, 0.6667, 0.0709], ["C", 0.0, 0.1667, 0.0709], ["Si", 0.1667, 0.5, 0.1136], ["Si", 0.3333, 0.8333, 0.1136], ["Si", 0.1667, 1.0, 0.1136], ["Si", 0.3333, 0.3333, 0.1136], ["Si", 0.5, 0.6667, 0.1136], ["Si", 0.5, 0.1667, 0.1136], ["Si", 0.6667, 0.5, 0.1136], ["Si", 0.8333, 0.8333, 0.1136], ["Si", 0.6667, 1.0, 0.1136], ["Si", 0.8333, 0.3333, 0.1136], ["Si", 0.0, 0.6667, 0.1136], ["Si", 0.0, 0.1667, 0.1136], ["C", 0.1667, 0.6667, 0.1278], ["C", 0.3333, 0.0, 0.1278], ["C", 0.1667, 0.1667, 0.1278], ["C", 0.3333, 0.5, 0.1278], ["C", 0.5, 0.8333, 0.1278], ["C", 0.5, 0.3333, 0.1278], ["C", 0.6667, 0.6667, 0.1278], ["C", 0.8333, 0.0, 0.1278], ["C", 0.6667, 0.1667, 0.1278], ["C", 0.8333, 0.5, 0.1278], ["C", 0.0, 0.8333, 0.1278], ["C", 0.0, 0.3333, 0.1278], ["Si", 0.1667, 0.6667, 0.1704], ["Si", 0.3333, 0.0, 0.1704], ["Si", 0.1667, 0.1667, 0.1704], ["Si", 0.3333, 0.5, 0.1704], ["Si", 0.5, 0.8333, 0.1704], ["Si", 0.5, 0.3333, 0.1704], ["Si", 0.6667, 0.6667, 0.1704], ["Si", 0.8333, 0.0, 0.1704], ["Si", 0.6667, 0.1667, 0.1704], ["Si", 0.8333, 0.5, 0.1704], ["Si", 0.0, 0.8333, 0.1704], ["Si", 0.0, 0.3333, 0.1704], ["C", 1.0, 0.5, 0.1845], ["C", 0.1667, 0.8333, 0.1845], ["C", 0.0, 0.0, 0.1845], ["C", 0.1667, 0.3333, 0.1845], ["C", 0.3333, 0.6667, 0.1845], ["C", 0.3333, 0.1667, 0.1845], ["C", 0.5, 0.5, 0.1845], ["C", 0.6667, 0.8333, 0.1845], ["C", 0.5, 1.0, 0.1845], ["C", 0.6667, 0.3333, 0.1845], ["C", 0.8333, 0.6667, 0.1845], ["C", 0.8333, 0.1667, 0.1845], ["Si", 1.0, 0.5, 0.2272], ["Si", 0.1667, 0.8333, 0.2272], ["Si", 0.0, 0.0, 0.2272], ["Si", 0.1667, 0.3333, 0.2272], ["Si", 0.3333, 0.6667, 0.2272], ["Si", 0.3333, 0.1667, 0.2272], ["Si", 0.5, 0.5, 0.2272], ["Si", 0.6667, 0.8333, 0.2272], ["Si", 0.5, 1.0, 0.2272], ["Si", 0.6667, 0.3333, 0.2272], ["Si", 0.8333, 0.6667, 0.2272], ["Si", 0.8333, 0.1667, 0.2272], ["C", 0.1667, 0.6667, 0.2414], ["C", 0.3333, 0.0, 0.2414], ["C", 0.1667, 0.1667, 0.2414], ["C", 0.3333, 0.5, 0.2414], ["C", 0.5, 0.8333, 0.2414], ["C", 0.5, 0.3333, 0.2414], ["C", 0.6667, 0.6667, 0.2414], ["C", 0.8333, 0.0, 0.2414], ["C", 0.6667, 0.1667, 0.2414], ["C", 0.8333, 0.5, 0.2414], ["C", 0.0, 0.8333, 0.2414], ["C", 0.0, 0.3333, 0.2414], ["H", 0.1667, 0.6667, 0.2655], ["H", 0.3333, 0.0, 0.2655], ["H", 0.1667, 0.1667, 0.2655], ["H", 0.3333, 0.5, 0.2655], ["H", 0.5, 0.8333, 0.2655], ["H", 0.5, 0.3333, 0.2655], ["H", 0.6667, 0.6667, 0.2655], ["H", 0.8333, 0.0, 0.2655], ["H", 0.6667, 0.1667, 0.2655], ["H", 0.8333, 0.5, 0.2655], ["H", 0.0, 0.8333, 0.2655], ["H", 0.0, 0.3333, 0.2655], ["O", 0.8146, 0.165, 0.656], ["O", 0.3176, 0.3516, 0.766], ["O", 0.7751, 0.4685, 0.7068], ["Ga", 0.1542, 0.8923, 0.7362], ["O", 0.8311, 0.9588, 0.9043], ["O", 0.7199, 0.1869, 0.9153], ["Hf", 0.9816, 0.0837, 0.7407], ["Ga", 0.2965, 0.3093, 0.9386], ["O", 0.5452, 0.9403, 0.7595], ["Ga", 0.6262, 0.4741, 0.6819], ["Hf", 0.613, 0.8966, 0.7996], ["O", 0.8379, 0.6605, 0.9621], ["Ga", 0.343, 0.8537, 0.9385], ["Ga", 0.8119, 0.5853, 0.7408], ["O", 0.1722, 0.3544, 0.9616], ["O", 0.3604, 0.1567, 0.7923], ["O", 0.4377, 0.9062, 0.8192], ["Ga", 0.6409, 0.532, 0.9288], ["Hf", 0.6302, 0.5835, 0.804], ["Hf", 0.0587, 0.4731, 0.8607], ["O", 0.3283, 0.1564, 0.6553], ["O", 0.0273, 0.8338, 0.9055], ["O", 0.9288, 0.8718, 0.8517], ["Ga", 0.6506, 0.8532, 0.9264], ["O", 0.2011, 0.6889, 0.8555], ["Ga", 0.3141, 0.9679, 0.8012], ["O", 0.2943, 0.9523, 0.8682], ["O", 0.9274, 0.5245, 0.7627], ["O", 0.6715, 0.8387, 0.6569], ["O", 0.1639, 0.823, 0.9627], ["O", 0.0654, 0.9779, 0.7616], ["Hf", 0.4105, 0.8336, 0.8646], ["O", 0.6167, 0.2469, 0.7593], ["Ga", 0.4976, 0.6634, 0.683], ["O", 0.3251, 0.4663, 0.9124], ["O", 0.82, 0.6586, 0.6546], ["O", 0.4901, 0.8578, 0.91], ["O", 0.4727, 0.3392, 0.7067], ["O", 0.654, 0.9649, 0.8582], ["O", 0.2403, 0.8002, 0.712], ["O", 0.0023, 0.4285, 0.8133], ["O", 0.5027, 0.9882, 0.6564], ["O", 0.1457, 0.2143, 0.7101], ["O", 0.3974, 0.0465, 0.9213], ["O", 0.6274, 0.5022, 0.7603], ["Hf", 0.7226, 0.8021, 0.8675], ["Hf", 0.9477, 0.9092, 0.8029], ["Ga", 0.0576, 0.4743, 0.7484], ["O", 0.2021, 0.4189, 0.8551], ["O", 0.6639, 0.8304, 0.9648], ["O", 0.5089, 0.4906, 0.9606], ["Hf", 0.081, 0.8079, 0.8601], ["O", 0.256, 0.8596, 0.7669], ["Ga", 0.2947, 0.1881, 0.6926], ["O", 0.8398, 0.9751, 0.7092], ["O", 0.5025, 0.988, 0.9653], ["O", 0.7181, 0.8038, 0.8195], ["O", 0.7015, 0.4308, 0.8179], ["O", 0.9994, 0.9953, 0.9618], ["O", 0.3442, 0.6702, 0.656], ["O", 0.8641, 0.6952, 0.7931], ["Ga", 0.3642, 0.8024, 0.7414], ["Ga", 0.9492, 0.2399, 0.8026], ["O", 0.9861, 0.9719, 0.656], ["O", 0.3395, 0.1941, 0.9631], ["Hf", 0.9922, 0.6672, 0.9336], ["O", 0.7463, 0.1245, 0.8014], ["O", 0.1321, 0.9004, 0.8186], ["O", 0.1704, 0.3387, 0.6551], ["O", 0.9568, 0.2624, 0.7587], ["Ga", 0.1808, 0.3928, 0.6933], ["O", 0.6585, 0.6545, 0.7008], ["Hf", 0.4007, 0.4694, 0.8675], ["O", 0.5095, 0.3781, 0.8993], ["Hf", 0.712, 0.4284, 0.8647], ["O", 0.9831, 0.4821, 0.6535], ["O", 0.499, 0.8305, 0.7023], ["O", 0.652, 0.5838, 0.8553], ["Hf", 0.451, 0.2747, 0.7509], ["O", 0.9898, 0.4944, 0.9617], ["O", 0.1807, 0.8308, 0.6548], ["Ga", 0.8926, 0.5282, 0.805], ["O", 0.356, 0.5288, 0.7106], ["O", 0.5276, 0.6852, 0.7784], ["O", 0.3015, 0.083, 0.7255], ["O", 0.1893, 0.692, 0.9168], ["O", 0.671, 0.3462, 0.6557], ["Hf", 0.7101, 0.1423, 0.7539], ["O", 0.0682, 0.1609, 0.8087], ["Ga", 0.0103, 0.9942, 0.9212], ["Hf", 0.3658, 0.1519, 0.8859], ["O", 0.1902, 0.1518, 0.9105], ["O", 0.566, 0.2047, 0.867], ["O", 0.846, 0.1723, 0.964], ["O", 0.7212, 0.1541, 0.7087], ["O", 0.036, 0.4155, 0.9087], ["Ga", 0.28, 0.2629, 0.8108], ["O", 0.825, 0.9709, 0.7738], ["O", 0.477, 0.6887, 0.8591], ["O", 0.9522, 0.7683, 0.7211], ["O", 0.3147, 0.243, 0.8527], ["O", 0.934, 0.5927, 0.85], ["Ga", 0.3295, 0.8272, 0.675], ["O", 0.8412, 0.3228, 0.8623], ["O", 0.6445, 0.6881, 0.9083], ["O", 0.502, 0.5106, 0.6554], ["O", 0.6634, 0.3226, 0.9625], ["O", 0.3299, 0.6754, 0.962], ["O", 0.4298, 0.4549, 0.8191], ["Ga", 0.7014, 0.1433, 0.874], ["Hf", 0.8403, 0.3495, 0.6824], ["Ga", 0.386, 0.5399, 0.754], ["O", 0.8024, 0.527, 0.9089], ["Ga", 0.2124, 0.5297, 0.9323], ["O", 0.2496, 0.6018, 0.7572], ["Hf", 0.8567, 0.8162, 0.6853], ["Ga", 0.8925, 0.3104, 0.9361], ["O", 0.0309, 0.4174, 0.7085], ["Ga", 0.5681, 0.1536, 0.9412], ["Ga", 0.6662, 0.9952, 0.6815]]}, "definitions": "The barrier for holes is the channel's valence edge less the insulator's, and that for electrons is the insulator's conduction edge less the channel's. By our own rule, the glass's valence edge passes over one filled level for every 20 anions, which in oxides usually puts it 0.2 to 0.7 eV under the highest, and with nitrogen can put it further. Its conduction edge passes over up to as many empty levels that are spread over fewer than ten atoms.", "run_times": ["r²SCAN and HSE06 on the channel's crystal (8 atoms): 8 s on 16 vCPUs (Intel Xeon).", "melt, quench and vibrations of the glass with PET-MAD, 6 runs (108 atoms): 5,828 to 6,264 s each on 4 vCPUs (AMD EPYC).", "r²SCAN relaxation of the glass in the DFT code, 6 runs (108 atoms): 236 to 1,474 s each on 16 vCPUs (AMD EPYC, Intel Xeon).", "levels of the glass in the DFT code, once with HSE06 and twice with dielectric-dependent PBE0, 6 runs (108 atoms): 441 to 980 s each on 16 vCPUs (AMD EPYC, Intel Xeon).", "melt and quench of the insulator on the channel with PET-MAD, 10 runs (288 atoms): 578 to 1,824 s each on 16 vCPUs (AMD EPYC, Intel Xeon).", "r²SCAN relaxation of the stack in the DFT code, 10 runs (384 atoms): 225 to 684 s each on 16 vCPUs (Intel Xeon)."]}